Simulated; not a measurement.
{"formula": "PdGaCrO6", "space_group": "P4_2nm", "property": "dielectric response", "method": {"name": "PBEsol+U (U = 2.8 eV on Cr) perturbation theory, at 0 K", "program": "dft", "known_error": "In our tests of PBEsol on magnetic insulators, nearly all with a U, the electronic permittivity was typically 17% above the measured one (17 crystals, whose mean errors ran from 5 to 40%), and the static one typically 15% off, mostly too high, and at worst by about 43% (19, many measured at room temperature)."}, "notes": ["The remaining notes are on the crystal's structure and ground state.", "r²SCAN can choose the wrong magnetic order, or give one to a crystal that really has none."], "caution": "The crystal's structure or ground state is in some doubt; see the notes after the results.", "structure": {"cell": {"a": 4.47, "c": 8.937}, "sites": [["Pd", "2a", 0, 0, 0], ["Ga", "2a", 0, 0, 0.3323], ["Cr", "2a", 0, 0, 0.665], ["O", "4c", 0.1887, 0.1887, 0.5045], ["O", "4c", 0.1906, 0.1906, 0.8234], ["O", "4c", 0.2038, 0.2038, 0.1689]], "relaxed_in": "r²SCAN", "starting_structure": "a calculated one from the Alexandria database"}, "values": {"static_permittivity": null, "electronic_permittivity": null, "ionic_permittivity": null, "refractive_index": null, "principal_refractive_indices": null, "birefringence": null, "reflectance_below_the_gap": null, "electronic_polarisability_Å3_per_formula_unit": null, "static_permittivity_tensor": null, "electronic_permittivity_tensor": null, "born_charges_e": null, "infrared_active_frequencies_cm-1": null, "permittivity_that_each_adds": null, "other_optical_frequencies_cm-1": null, "highest_polar_longitudinal_frequency_cm-1": null}, "ground_state": {"method": "r²SCAN", "program": "dft", "energy_above_hull_meV_per_atom": 70, "magnetic_order": "antiferromagnetic"}, "notes_on_the_results": {"notes": ["No permittivity is given. In r²SCAN the gap is under 0.3 eV, so the crystal was relaxed again in PBEsol+U, with a U of 2.8 eV on Cr. These results are for that crystal, and the structure that is given is the one from which it began. The new cell is the same size. In PBEsol+U the crystal has no gap, so it screens a steady field completely.", "The remaining notes are on the crystal's structure and ground state.", "Without a U, the gap in r²SCAN of a compound with moments on an open d shell can be several times too narrow."]}, "run_times": {"this_property": ["r²SCAN+U single point, 8 runs (18 atoms, spin-polarised): from 19 s (36 k-points, light settings) to 63 s (75 k-points) on 4 vCPUs (AMD EPYC), summing to 4.2 min.", "r²SCAN+U single point (18 atoms, 486 k-points, spin-polarised): 39 s on 16 vCPUs (AMD EPYC).", "r²SCAN+U search for the lowest filling of the orbitals, 2 runs (18 atoms, spin-polarised, light settings): 21 s (16 k-points) and 53 s (18 k-points) on 4 vCPUs (AMD EPYC).", "r²SCAN+U relaxation (18 atoms, 216 k-points, spin-polarised, 5 steps): 40 s on 16 vCPUs (AMD EPYC).", "PBEsol+U single point, 8 runs (18 atoms, spin-polarised): from 11 s (36 k-points, light settings) to 57 s (75 k-points) on 4 vCPUs (AMD EPYC), summing to 3.3 min.", "PBEsol+U single point (18 atoms, 486 k-points, spin-polarised): 34 s on 16 vCPUs (AMD EPYC).", "PBEsol+U search for the lowest filling of the orbitals, 2 runs (18 atoms, spin-polarised, light settings): 14 s (16 k-points) and 40 s (18 k-points) on 4 vCPUs (AMD EPYC).", "PBEsol+U relaxation (18 atoms, 216 k-points, spin-polarised, 6 steps): 33 s on 16 vCPUs (AMD EPYC).", "PBEsol+U single point with band energies, 4 runs (18 atoms, 486 k-points, spin-polarised): from 32 s (bands at 44 k-points) to 2.2 min (bands at 658 k-points) on 16 vCPUs (AMD EPYC), summing to 4.6 min.", "Together these used 2.5 vCPU-hours."]}}